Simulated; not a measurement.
{"formula": "Co4IrS8", "space_group": "C2/m", "property": "band gap", "method": {"name": "HSE06, without phonons or spin–orbit coupling", "program": "dft", "known_error": "In our one test on a magnet of a 4d or 5d metal HSE06's gap was about 2 eV wider than the measured one, and in 44 magnetic insulators of 3d metals it missed by 0.7 eV on average."}, "notes": ["Whether the gap is direct is judged in the zone of the magnetic cell, which is twice as large as the crystal's primitive cell and folds its bands.", "If this gap lies between the filled and the empty d levels of Co, HSE06 may overstate it, since in pyrite it sets such levels over 1 eV farther apart than GW does (Zhang and Jiang, 2021, Front. Chem. 9, 747972).", "HSE06 with spin–orbit coupling isn't set up here for magnets.", "Spin–orbit coupling, which is left out, may change this gap.", "An atomic sphere holds only a third to three quarters of a 4d or 5d ion's spin.", "The remaining notes are on the crystal's structure and ground state.", "The magnetic orders were compared without spin–orbit coupling, which is strong on Ir, and can change which is lowest.", "r²SCAN can give a metal moments that are too large, or that the real one lacks, and can choose the wrong order."], "caution": "Some of these results are doubtful; see the notes after them.", "values": {"band_gap_eV": 0.07, "gap_type": "direct", "least_direct_gap_eV": 0.07, "band_gap_with_spin_orbit_eV": null, "sizes_of_the_largest_moments_within_atomic_spheres_μB": {"Ir": 0.42}}, "structure": {"cell": {"a": 10.315, "b": 6.726, "c": 7.707, "beta": 131.34}, "sites": [["Co", "4g", 0, 0.2654, 0], ["Co", "4i", 0.2692, 0, 0.5098], ["Ir", "2c", 0, 0, 0.5], ["S", "4i", 0.0191, 0, 0.8263], ["S", "4i", 0.4625, 0, 0.1616], ["S", "8j", 0.2215, 0.2423, 0.6677]], "relaxed_in": "r²SCAN", "starting_structure": "a calculated one from the Alexandria database"}, "ground_state": {"method": "r²SCAN", "program": "dft", "energy_above_hull_meV_per_atom": 81, "band_gap_eV": 0.0, "band_gap_with_spin_orbit_eV": 0.0, "magnetic_order": "antiferromagnetic", "kind_of_order_is_decided_in_this_method": false}, "notes_on_the_results": {"notes": ["HSE06 can hold up moments and open a false gap in a compound of a 4d or 5d metal that is really a metal, as many ruthenates and molybdates are.", "The remaining notes are on the crystal's structure and ground state.", "The magnetic order is undecided, since the lowest states are too close to rank with confidence.", "The ground state's bands, in r²SCAN, touch or overlap only slightly, and that functional can close a real gap.", "Spin–orbit coupling takes the ground state's density of states at the Fermi level from 0.11 to 0.07 per eV per atom."]}, "run_times": {"this_property": ["HSE06 single point with band energies, 4 runs (26 atoms, 48 k-points, spin-polarised): from 1.9 min (bands at 5 k-points) to 2.5 min (bands at 9 k-points) on 32 vCPUs (AMD EPYC), summing to 8.6 min.", "PBEsol+U single point, 6 runs (26 atoms, 9 k-points, spin-polarised): 10 to 24 s each on 4 vCPUs (AMD EPYC), summing to 1.8 min.", "PBEsol+U search for the lowest filling of the orbitals (26 atoms, 9 k-points, spin-polarised, light settings): 5.5 min on 4 vCPUs (AMD EPYC).", "Together these used 5.0 vCPU-hours."]}}